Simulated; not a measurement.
{"material": "amorphous Sb₅₂Te₄₈", "nominal_atomic_percent": {"Sb": 52.0, "Te": 48.0}, "how_its_cells_were_made": "A learned potential (a NEP) cooled 6 melts of about 100 atoms (starting temperature 1200 K) at 2.1 to 6.3 K/ps, under 0.3 GPa, and another, PET-MAD, annealed them. VASP, in r²SCAN+rVV10 without spin, then relaxed each glass's atoms and volume at 0 K. The melts were cooled under a load, which was chosen to bring six trial glasses near their measured densities. So fast a quench leaves more disorder than a real glass has, and the composition may really crystallise or unmix.", "cell": "Number 3 of 6. One cell's values scatter about the glass's.", "atoms_in_the_cell": {"Sb": 52, "Te": 48}, "structure": {"method": "A learned potential's quench, last relaxed in r²SCAN+rVV10 by our DFT code.", "cubic_cell_side_angstrom": 15.043, "positions_angstrom": {"Sb": [[0.32, 5.94, 8.21], [10.4, 4.93, 8.38], [0.69, 2.82, 11.94], [3.17, 3.95, 11.01], [9.43, 6.33, 10.68], [9.99, 11.48, 11.98], [10.99, 9.3, 0.71], [2.29, 1.49, 7.59], [6.16, 8.99, 3.74], [4.63, 3.03, 13.35], [11.87, 9.82, 5.82], [5.75, 1.93, 3.59], [8.13, 10.02, 0.58], [1.2, 4.51, 4.49], [4.62, 9.44, 7.31], [13.9, 10.4, 3.81], [11.17, 0.28, 13.67], [8.34, 14.13, 2.57], [14.98, 10.07, 8.3], [14.56, 12.06, 10.86], [2.16, 2.57, 1.92], [3.66, 5.39, 14.73], [12.77, 14.75, 3.65], [6.67, 13.73, 13.0], [7.1, 4.68, 10.82], [13.43, 13.01, 14.62], [3.93, 12.14, 9.61], [4.49, 7.31, 5.36], [8.53, 9.1, 12.92], [2.63, 12.39, 13.7], [14.19, 6.42, 5.39], [13.97, 4.77, 10.65], [3.03, 11.17, 5.53], [9.72, 2.73, 12.84], [9.86, 13.32, 6.18], [6.46, 5.39, 6.45], [8.27, 12.31, 8.47], [1.63, 13.54, 2.44], [6.37, 0.55, 1.1], [7.98, 8.24, 9.09], [5.3, 13.17, 5.17], [7.75, 0.03, 5.28], [9.74, 2.3, 5.13], [4.56, 8.37, 11.98], [3.7, 10.25, 2.82], [12.15, 3.71, 1.57], [13.48, 6.33, 2.34], [9.84, 0.63, 9.31], [13.31, 3.06, 7.12], [1.53, 8.72, 14.86], [9.6, 5.26, 1.47], [9.77, 11.14, 4.3]], "Te": [[11.1, 7.77, 3.12], [6.84, 11.39, 11.4], [11.8, 4.51, 5.09], [4.38, 1.9, 9.44], [3.06, 1.06, 14.69], [1.69, 10.47, 11.87], [14.96, 2.04, 5.07], [0.26, 14.12, 12.74], [11.9, 0.57, 6.93], [10.45, 7.14, 13.99], [0.93, 4.51, 0.29], [7.2, 10.75, 6.33], [13.33, 7.44, 11.44], [3.43, 0.32, 4.39], [8.03, 4.26, 3.78], [8.34, 3.02, 7.88], [6.85, 7.58, 1.41], [8.07, 3.27, 0.09], [0.31, 11.33, 0.87], [7.58, 0.84, 11.39], [8.74, 7.08, 6.58], [0.14, 1.48, 9.46], [9.31, 13.18, 14.39], [0.79, 9.05, 5.68], [10.58, 1.21, 2.34], [0.04, 12.87, 4.76], [14.61, 0.29, 1.43], [1.44, 12.8, 8.44], [11.52, 2.84, 10.19], [12.37, 3.64, 13.78], [10.18, 10.12, 9.13], [5.43, 13.99, 8.02], [5.66, 12.92, 1.92], [11.82, 14.36, 11.11], [4.45, 4.19, 2.51], [12.94, 11.96, 7.37], [4.48, 9.96, 14.34], [2.24, 6.77, 12.61], [3.84, 14.12, 11.67], [12.71, 10.69, 12.89], [2.78, 4.22, 6.84], [5.39, 6.1, 9.06], [11.75, 12.33, 2.44], [2.2, 7.84, 2.49], [2.28, 7.94, 8.91], [6.29, 6.33, 13.11], [12.99, 7.68, 8.66], [13.91, 7.61, 14.92]]}}, "density": {"method": "The volume that VASP's r²SCAN+rVV10 gave after the learned potential's quench.", "known_error": "It was about 4% under the measured density in 32 chalcogenide glasses and films.", "g_per_cm3": 6.08}, "thermal_conductivity": {"method": "Calculated by the harmonic theory of Allen and Feldman, in r²SCAN+rVV10 without spin, by our plane-wave PAW DFT code. That relaxed the cell's atoms again at its volume, to 0.003 eV/Å, and found its force constants by perturbation theory, at 300 eV and Γ. They were interpolated to 4×4×4 wavevectors. The long-ranged forces of the Born charges are left out in this cell, where the filled and empty levels at that k-point, which may be a defect's, lie within 0.5 eV, and the levels there are smeared by 0.05 eV. A mode's diffusivity sums its couplings to the others by the heat flux, and we gave that sum's delta function a Gaussian's standard deviation of 0.28 meV, which is four spacings of the lower half of the modes. The modes have Bose–Einstein statistics, and the structure is frozen at every temperature. Anharmonicity, the long free paths of sound waves, any electrons' heat and a film's interfaces are left out.", "known_error": "It usually reads low, and it failed its check on changes. For about 35 chalcogenide glasses and films at room temperature, it gave a median of about 0.75 of the measured value, and 0.6 to 1.15 for eight in ten. Most bulk selenides read about 0.7, as did Ge₂Sb₂Te₅, the best-measured film, while one laboratory's films and two Te-rich glasses mostly read high. It followed the changes among bulk Ge–Ga–Se glasses, but among like tellurides it did worse than assuming none. Other temperatures are unchecked, and many such glasses soften or crystallise below 600 K.", "at_300_k_w_per_m_k": 0.175, "along_x_y_and_z_at_300_k_w_per_m_k": [0.179, 0.17, 0.174], "by_temperature_w_per_m_k": {"100 K": 0.162, "150 K": 0.17, "200 K": 0.172, "250 K": 0.174, "300 K": 0.175, "400 K": 0.175, "500 K": 0.176, "600 K": 0.176}}, "notes_on_the_results": {"remarks": ["6 of the 6 melts showed Bragg peaks at first, and ended amorphous only when cooled again, faster."]}, "run_times": ["r²SCAN+rVV10 relaxation, perturbation theory and Allen–Feldman sums in our DFT code (100 atoms): 2,944 s on 16 vCPUs (AMD EPYC)."]}